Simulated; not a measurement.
{"formula": "Y6MoO12", "space_group": "R-3", "property": "large polarons", "method": {"name": "r²SCAN, by Fröhlich's model and Feynman's solution of it, from the band masses, the Born charges and the vibrations at Γ", "program": "dft", "known_error": "In our tests on six simple semiconductors and halides, the electrons' coupling lay within 20% of the value that follows from measurements in five (listed by Devreese, arXiv:cond-mat/0004497) and was half of it in CuCl (whose measured phonon we took from memory), and holes, edges of d or f bands and compounds of Pb, Bi or Po weren't tested."}, "notes": ["Masses are in electron masses, at the polar phonons' energy from each band edge, and α is the Fröhlich coupling. The model leaves out short-range forces, which can trap a carrier whatever its α.", "Here k is in the reciprocal vectors of the cell that is given.", "The remaining notes are on the crystal's structure and ground state.", "The gap in r²SCAN is typically 20 to 30% too narrow, by our tests."], "structure": {"cell": {"a": 9.75, "c": 9.326}, "sites": [["Y", "18f", 0.0424, 0.2551, 0.6439], ["Mo", "3a", 0, 0, 0], ["O", "18f", 0.032, 0.2235, 0.4003], ["O", "18f", 0.0382, 0.1828, 0.888]], "relaxed_in": "r²SCAN", "starting_structure": "a calculated one from the Materials Cloud three-dimensional crystals database, as copied in the data set Massive Atomic Diversity"}, "values": {"electron_frohlich_coupling": null, "electron_polaron_binding_meV": null, "electron_polaron_mass_m_e": null, "hole_frohlich_coupling": 4.97, "hole_polaron_binding_meV": 372, "hole_polaron_mass_m_e": null, "mean_longitudinal_polar_phonon_meV": 69}, "ground_state": {"method": "r²SCAN", "program": "dft", "energy_above_hull_meV_per_atom": 0, "magnetic_order": "none"}, "notes_on_the_results": {"notes": ["ε∞ is 4.46 and ε₀ is 27.6, and 1/ε∞ − 1/ε₀, as a mean over directions, is 0.187. The longitudinal polar modes that screen most lie between 32 and 86 meV.", "Electrons, at the zone-boundary point k = (0.5, 0.5, 0): the conductivity mass is 9.1, and α uses ⟨√m⟩² = 9.5. Summed over the polar modes, α is 8.33, and with a mean phonon of 69 meV the length √(ħ/2mω) is 2.4 Å. The polaron is bound by 705 meV, and its mass is 950. With the band's anisotropy, the coupling adds to the polaron's mass, to first order, as α = 11.65 would in a round band. By direction and band, the masses run from about 3.1 to 180 or more, so one mass stands for them only roughly. The polaron's binding and mass are unsure, since so strongly coupled a carrier may well trap itself and hop, which a large polaron's model doesn't describe. Many carriers would lie further from the edge than the band was followed, so the conductivity mass and the polaron's mass are rough. None of these numbers for the electrons counts as a value, since in some directions their band turns back short of the energy at which its mass is fitted, so that the fitted masses jump from one direction to the next.", "Holes, at a point near k = (0.44, −0.42, 0.19): the conductivity mass is 4.2, and α uses ⟨√m⟩² = 3.5. Summed over the polar modes, α is 4.97, and with a mean phonon of 69 meV the length √(ħ/2mω) is 4.0 Å. The polaron is bound by 372 meV, and its mass is 20. With the band's anisotropy, the coupling adds to the polaron's mass, to first order, as α = 5.91 would in a round band. By direction and band, the masses run from about 1.7 to 10 or more, so one mass stands for them only roughly. The polaron's mass counts as no value, since at so strong a coupling it rises steeply with any error in α, and the carrier may trap itself. Many carriers would lie further from the edge than the band was followed, so the conductivity mass and the polaron's mass are rough.", "Each band within 0.12 eV of an edge is calculated out to 0.4 Å⁻¹ from it, and interpolated smoothly between the calculated directions. The conductivity mass is from the carriers' mean squared speed in those bands, by Boltzmann's weights. Their kT is set to two fifths of the phonons' energy, so that a parabolic band's current would be carried at that energy.", "For the coupling and the range of masses, a band is taken as a parabola in each direction, which understates α and the polaron's mass where it flattens further out. Where it doesn't reach the phonons' energy, the parabola is fitted where it comes nearest to that, and is rough. In the coupling, a split-off band counts by its Boltzmann factor at 300 K, or is left out if it's over 0.04 eV away and flat in some direction. A polaron's mass is the conductivity mass times the factor that Feynman's whole solution gives for the ellipsoid that best fits its band."]}, "run_times": {"this_property": ["r²SCAN DFPT Γ-point phonons, permittivity and Born charges with their ground state (19 atoms, 81 k-points, 200-point k-mesh for the field's response in a reduced basis): 4.8 min on 16 vCPUs (AMD EPYC).", "r²SCAN single point with band energies, 2 runs (19 atoms, 54 k-points): 9 s (bands at 189 k-points) and 17 s (bands at 393 k-points) on 16 vCPUs (AMD EPYC).", "r²SCAN single point with band energies (19 atoms, 54 k-points, bands at 15 k-points): 22 s on 4 vCPUs (Intel Xeon).", "Together these used 85 vCPU-minutes."]}}